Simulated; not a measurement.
{"formula": "ZrFeP", "space_group": "Pnma", "property": "magnetic ordering temperature, exchange couplings and magnons", "method": {"name": "r²SCAN linear response, with a classical Monte Carlo", "program": "The DFT code and UppASD 6.0.2"}, "notes": ["The spins are turned slightly, with all the electrons free to relax, and the energy is mapped on E = −Σ J e·e over pairs of unit vectors, so a positive J favours parallel spins.", "The Curie–Weiss temperature is much rougher than an ordering temperature, and can have the wrong sign where couplings compete.", "A coupling's neighbours are the number of such pairs that an atom of its first site has, on average.", "The remaining notes are on the crystal's structure and ground state.", "r²SCAN puts the magnetic metals Cr, Fe and Co too low in energy beside many of their compounds, so one that has been made can seem unstable, most of all where that element is among its competing phases.", "r²SCAN can give a metal moments that are too large, or that the real one lacks, and can choose the wrong order."], "caution": "Some of these results are doubtful; see the notes after them.", "values": {"neel_temperature_K": 567, "mean_field_temperature_K": 914, "curie_weiss_temperature_K": 377, "model_keeps_the_order": true, "magnon_bandwidth_meV": 377, "fastest_magnon_speed_km_per_s": 48, "slowest_magnon_speed_km_per_s": 27, "mean_spins_with_what_they_induce_μB": {"Fe": 2.07}, "chief_couplings": [{"pair": "Fe–Fe", "distance_Å": 2.65, "neighbours": 2, "spins": "parallel", "J_meV": 74.5}, {"pair": "Fe–Fe", "distance_Å": 3.6, "neighbours": 2, "spins": "parallel", "J_meV": 12.4}, {"pair": "Fe–Fe", "distance_Å": 4.28, "neighbours": 2, "spins": "opposed", "J_meV": -16.6}, {"pair": "Fe–Fe", "distance_Å": 4.45, "neighbours": 4, "spins": "opposed", "J_meV": 13.0}, {"pair": "Fe–Fe", "distance_Å": 5.13, "neighbours": 2, "spins": "parallel", "J_meV": 7.6}, {"pair": "Fe–Fe", "distance_Å": 5.59, "neighbours": 4, "spins": "opposed", "J_meV": -16.2}, {"pair": "Fe–Fe", "distance_Å": 6.76, "neighbours": 4, "spins": "opposed", "J_meV": 3.4}, {"pair": "Fe–Fe", "distance_Å": 6.76, "neighbours": 4, "spins": "opposed", "J_meV": -3.3}]}, "structure": {"cell": {"a": 6.413, "b": 3.598, "c": 7.571}, "sites": [["Zr", "4c", 0.0304, 0.25, 0.173], ["Fe", "4c", 0.1326, 0.25, 0.5625], ["P", "4c", 0.2699, 0.25, 0.8754]], "relaxed_in": "r²SCAN", "starting_structure": "a calculated one from the Materials Project"}, "ground_state": {"method": "r²SCAN", "program": "dft", "energy_above_hull_meV_per_atom": 22, "magnetic_order": "antiferromagnetic"}, "notes_on_the_results": {"notes": ["In this calculation it is a metal.", "All of one atom's couplings add up to: Fe +236 meV. In such a sum each counts as positive where it favours this order. The model fades them out between 12 and 24 Å, and each sum is of the faded ones, though the chief couplings are given whole. In the model, parallel spins lie 69 meV per spin above this order, with the structure held.", "In the model this order is stable against every small turn, so no spiral, canting or other order lies lower.", "Couplings that oppose this order cancel 38% of those that favour it. The Monte Carlo's figure is sensitive to errors in that share.", "The magnons are from linear spin-wave theory without anisotropy. The higher magnons would be broadened by the electrons' spin flips.", "The response is on a k-mesh of 500 points, with a smearing of 0.1 eV.", "A metal's distant couplings converge slowly. In our test on 142 metals of up to 16 atoms, by the force theorem, a k-mesh 1.5 times as fine, with the couplings faded out by 36 Å, changed the mean-field temperature by a median 1%. It changed those stiffnesses and magnon speeds that we would give as values by a median 3%, and one in ten by over 14%, and it reversed the order's stability against small turns in 9 of the metals."]}, "run_times": {"this_property": ["r²SCAN single point (12 atoms, 90 k-points, spin-polarised, light settings): 25 s on 4 vCPUs (AMD EPYC).", "r²SCAN single point with exchange couplings (12 atoms, 500 k-points, spin-polarised): 19 min on 8 vCPUs (Intel Xeon).", "UppASD, classical Heisenberg Monte Carlo temperature scan with the model's ground state and spin waves (4 spins and 2,632 couplings per cell, supercells of some thousands of spins): 5.2 min on 4 vCPUs (AMD EPYC).", "Together these used 2.9 vCPU-hours."]}}